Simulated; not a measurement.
{"material": "amorphous SiO₂/largely crystalline HfO₂ with an oxide layer of 75% Li and 25% Mo", "family": "dipole layers between amorphous silica and largely crystalline hafnia", "design": {"dopant": "Mo", "codopant": "Li", "share": 75}, "added_cations_1e14_per_cm2": {"Li": 5.44, "Mo": 1.81}, "method": "Learned potentials made this structure. NEP89 quenched the two films, and PET-MAD relaxed them, and then, with every mass set to 25 u, melted the middle of the stack at 5000 K, held it at 3200 K for 4.5 ps, cooled it to 1400 K in 9 ps and then to 100 K, and relaxed it. r²SCAN at 500 eV (PAW, Γ point, dipole correction) then relaxed it for up to 12 steps, towards 0.12 eV/Å. Atoms tagged 0 stayed where the potentials put them, and those tagged 2 moved as one body. The undoped stacks' and crystalline oxides' values were calculated beforehand in the DFT code, with the same PAW files. A threshold shift is the vacuum step of a blank, which is the same stack with a layer of HfO₂, less this stack's.", "check_against_measurements": "This method missed its check: for six elements, differences between mean shifts were 0.32 V off, where 0.25 was allowed and predicting no change gives 0.44. That supports a large change's direction, and not its size. The other quantities are unchecked. No measured shift was compared for Li. No measured shift was compared for Mo.", "limits": "There is no silicon channel, gate metal or fixed charge, and the layer was put at the interface by hand. The potentials have no explicit long-range electrostatics. PET-MAD's energies favour large dipoles more than r²SCAN's do, so it probably exaggerates differences between layers. The slab's free faces can set its gap. The melt's height is fixed by an assumed volume for each oxide, which the added thickness mostly repeats.", "note": "This is one small glass. Its step scatters from glass to glass by 0.6 to 1.2 V, depending on the layer, so only the mean of many is a prediction. A state's shares are as the DFT code divides it among the atoms, and another division would give other shares.", "zero_of_the_shifts": "The blank only adds HfO₂ to HfO₂, which should shift nothing, yet its vacuum step lies 0.26 ± 0.05 V from that of the stack with no layer, for an unknown cause. So the zero of these shifts is unsure by about that much, and those from the blank were mostly more negative than the measured ones.", "threshold_shift_of_all_cells_V": {"mean": -0.818, "standard_error": 0.082, "cells": 128, "mean_from_the_stack_with_no_layer": -0.553}, "r2SCAN": {"vacuum_step_hafnia_less_silica_eV": -1.028, "slab_gap_eV": 2.055, "highest_filled_state_shares": {"Si": 0.0, "O": 0.95, "Hf": 0.05, "Mo": 0.0, "Li": 0.0}, "lowest_empty_state_shares": {"Si": 0.0, "O": 0.36, "Hf": 0.04, "Mo": 0.59, "Li": 0.0}, "threshold_shift_V": -0.132, "largest_force_left_eV_per_angstrom": 0.075, "dopants": {"Li": {"effective_coordination_number": 3.39, "oxygen_bond_angstrom": 1.994, "share_of_its_oxygens_on_Si": 0.55, "share_of_its_oxygens_on_Hf": 0.6}, "Mo": {"effective_coordination_number": 4.4, "oxygen_bond_angstrom": 1.833, "share_of_its_oxygens_on_Si": 0.36, "share_of_its_oxygens_on_Hf": 0.55}}, "Si_O_Si_bridges": 42, "oxygens_on_one_Si": 12, "O_O_bonds": 0}, "structure_from_the_learned_potentials": {"cell_angstrom": [10.5, 10.5, 29.0], "elements": "Si Si O O Si O Si O Si Si O O O O O O Si O O Si O O Si O O O O O Si O O O O Si O O Si Si O O Si O Si Si O O Si Si O O O O O O Si O O O O O O O Si O O Si O Si Si O O Si O O O O O O Hf O Hf O O O Hf O O O O O O O Hf O O Hf O O O Hf O Hf Hf Hf Hf O Hf O Hf Hf O Hf O O O O O Hf O O Hf Hf O O Hf Hf O O O O O O O O O Hf Hf O O O Hf O Hf Hf O Mo O O O Mo Li O O O Li Li Li O Li Li O", "tags": "01010000111000011101111001001111111001100001110001010110001110011110111022211112211121111122122211112122122121122121211221212111121112221121111211111111111111111", "positions_angstrom": [[4.026, 0.804, 6.36], [8.219, 3.506, 12.239], [7.85, 9.579, 5.514], [8.029, 6.625, 9.939], [6.425, 9.243, 6.272], [7.815, 1.216, 8.728], [9.622, 6.257, 6.189], [5.628, 2.714, 9.007], [4.779, 7.283, 11.5], [0.954, 2.707, 10.236], [1.561, 5.389, 12.095], [0.784, 2.546, 5.669], [5.471, 4.987, 5.72], [0.204, 5.222, 5.489], [9.85, 6.064, 7.808], [5.618, 7.484, 10.085], [6.944, 2.11, 9.823], [10.481, 1.432, 10.517], [6.724, 6.075, 7.781], [6.548, 6.346, 9.366], [0.125, 4.044, 9.804], [3.428, 4.484, 10.298], [0.932, 4.02, 12.744], [9.876, 7.841, 5.842], [8.093, 5.905, 5.68], [5.084, 8.435, 12.559], [2.8, 4.302, 5.608], [1.184, 4.244, 7.682], [5.827, 5.302, 13.525], [6.378, 1.1, 10.954], [1.493, 6.197, 9.505], [2.198, 2.107, 9.349], [7.844, 2.085, 12.935], [4.71, 4.082, 9.31], [5.902, 4.985, 9.889], [3.598, 0.368, 7.893], [8.024, 10.09, 8.637], [2.452, 5.757, 10.764], [5.058, 5.845, 12.223], [4.524, 2.376, 6.204], [1.084, 0.961, 5.972], [5.212, 10.276, 5.888], [9.383, 9.387, 6.084], [8.507, 7.898, 10.807], [9.786, 3.867, 12.593], [3.085, 10.125, 14.463], [1.238, 4.073, 6.07], [2.177, 0.593, 8.682], [4.113, 4.438, 7.861], [5.079, 1.958, 13.117], [6.049, 7.687, 5.873], [1.654, 10.082, 9.866], [2.629, 0.649, 5.492], [8.251, 9.283, 10.015], [6.397, 1.276, 12.585], [6.734, 9.429, 7.874], [9.28, 9.691, 7.689], [1.032, 0.646, 7.56], [7.856, 3.236, 10.643], [1.606, 2.921, 11.732], [3.23, 7.134, 11.061], [10.432, 10.447, 5.391], [4.257, 4.004, 6.303], [6.84, 10.422, 13.292], [7.23, 4.578, 12.987], [0.688, 0.077, 11.141], [10.018, 9.878, 11.97], [0.467, 5.274, 8.702], [1.652, 10.038, 13.771], [7.908, 7.962, 12.323], [0.511, 0.261, 14.686], [6.55, 6.152, 6.187], [5.54, 9.846, 22.797], [8.006, 8.427, 21.455], [2.991, 9.97, 22.91], [3.661, 4.203, 17.244], [5.816, 9.05, 15.779], [0.284, 1.164, 20.851], [2.992, 4.632, 15.45], [0.014, 9.997, 22.954], [9.842, 1.423, 22.601], [6.365, 6.574, 14.365], [0.144, 8.266, 20.799], [4.819, 4.414, 14.464], [9.609, 4.76, 22.468], [8.236, 8.857, 17.145], [10.256, 9.979, 18.249], [9.307, 3.835, 18.094], [5.338, 5.219, 20.769], [1.99, 6.464, 18.998], [3.102, 6.627, 22.838], [8.03, 4.575, 21.284], [6.707, 10.348, 17.288], [0.606, 3.086, 22.747], [8.475, 6.453, 22.928], [6.762, 10.031, 21.228], [8.862, 8.956, 14.356], [5.39, 1.108, 16.224], [7.346, 1.804, 18.101], [1.718, 7.127, 16.847], [5.57, 1.371, 20.992], [3.822, 8.577, 19.006], [4.245, 8.309, 22.349], [1.935, 3.082, 21.222], [3.879, 10.36, 16.272], [2.758, 8.336, 20.935], [1.647, 10.033, 21.304], [2.379, 1.056, 16.931], [4.297, 1.123, 22.601], [1.176, 1.052, 18.474], [0.298, 8.164, 16.124], [9.667, 8.102, 22.506], [0.415, 6.513, 22.81], [2.957, 8.673, 17.153], [2.836, 4.874, 20.994], [0.316, 4.896, 20.789], [5.823, 1.813, 23.609], [4.562, 5.059, 18.78], [10.017, 7.448, 11.309], [8.693, 3.033, 23.31], [6.971, 6.401, 21.411], [0.572, 4.857, 18.603], [8.081, 0.943, 21.88], [1.493, 3.015, 19.164], [4.365, 5.01, 22.503], [6.539, 8.588, 13.914], [9.761, 6.407, 13.895], [5.259, 8.526, 20.604], [4.906, 9.986, 18.203], [3.522, 3.087, 22.672], [2.172, 10.021, 19.32], [7.506, 6.945, 19.518], [1.127, 8.484, 13.512], [5.594, 6.839, 22.785], [2.775, 1.218, 21.08], [1.729, 6.537, 21.24], [7.941, 5.456, 18.198], [7.454, 9.87, 19.29], [6.054, 4.366, 23.289], [6.285, 4.383, 18.409], [8.934, 8.481, 18.985], [1.546, 3.685, 14.22], [9.821, 9.866, 16.189], [6.883, 2.88, 22.37], [4.725, 6.91, 18.249], [8.546, 2.389, 16.965], [8.215, 0.721, 16.0], [10.336, 1.711, 16.934], [7.615, 6.203, 16.567], [9.892, 7.936, 13.148], [1.114, 1.902, 15.491], [9.833, 6.518, 18.504], [2.898, 6.53, 15.372], [1.85, 0.305, 12.323], [3.343, 1.702, 12.458], [8.8, 0.283, 13.205], [5.962, 7.1, 16.393], [1.2, 5.081, 16.745], [8.159, 5.622, 14.936], [5.503, 2.514, 14.929], [7.925, 3.441, 15.758]]}, "structure_after_r2SCAN": {"cell_angstrom": [10.5, 10.5, 29.0], "elements": "Si Si O O Si O Si O Si Si O O O O O O Si O O Si O O Si O O O O O Si O O O O Si O O Si Si O O Si O Si Si O O Si Si O O O O O O Si O O O O O O O Si O O Si O Si Si O O Si O O O O O O Hf O Hf O O O Hf O O O O O O O Hf O O Hf O O O Hf O Hf Hf Hf Hf O Hf O Hf Hf O Hf O O O O O Hf O O Hf Hf O O Hf Hf O O O O O O O O O Hf Hf O O O Hf O Hf Hf O Mo O O O Mo Li O O O Li Li Li O Li Li O", "tags": "01010000111000011101111001001111111001100001110001010110001110011110111022211112211121111122122211112122122121122121211221212111121112221121111211111111111111111", "positions_angstrom": [[4.026, 0.804, 6.36], [8.32, 3.551, 12.16], [7.85, 9.579, 5.514], [8.081, 6.628, 9.94], [6.425, 9.243, 6.272], [7.815, 1.216, 8.728], [9.622, 6.257, 6.189], [5.628, 2.714, 9.007], [4.836, 7.341, 11.452], [0.999, 2.741, 10.236], [1.626, 5.467, 12.056], [0.784, 2.546, 5.669], [5.471, 4.987, 5.72], [0.204, 5.222, 5.489], [9.85, 6.064, 7.808], [5.67, 7.505, 10.035], [6.968, 2.134, 9.8], [10.535, 1.472, 10.534], [6.724, 6.075, 7.781], [6.598, 6.348, 9.362], [0.14, 4.062, 9.807], [3.472, 4.536, 10.287], [1.023, 4.095, 12.714], [9.876, 7.841, 5.842], [8.093, 5.905, 5.68], [5.199, 8.496, 12.492], [2.8, 4.302, 5.608], [1.184, 4.244, 7.682], [5.962, 5.366, 13.434], [6.425, 1.125, 10.934], [1.52, 6.212, 9.462], [2.223, 2.111, 9.342], [7.93, 2.15, 12.883], [4.739, 4.102, 9.299], [5.952, 4.982, 9.876], [3.598, 0.368, 7.893], [8.024, 10.09, 8.637], [2.502, 5.822, 10.717], [5.131, 5.91, 12.172], [4.524, 2.376, 6.204], [1.084, 0.961, 5.972], [5.212, 10.276, 5.888], [9.383, 9.387, 6.084], [8.602, 7.907, 10.779], [9.88, 3.918, 12.546], [3.375, 10.178, 14.321], [1.238, 4.073, 6.07], [2.177, 0.593, 8.682], [4.113, 4.438, 7.861], [5.179, 1.989, 13.089], [6.049, 7.687, 5.873], [1.655, 10.063, 9.83], [2.629, 0.649, 5.492], [8.278, 9.296, 10.017], [6.498, 1.313, 12.555], [6.734, 9.429, 7.874], [9.28, 9.691, 7.689], [1.032, 0.646, 7.56], [7.921, 3.253, 10.578], [1.688, 2.991, 11.702], [3.285, 7.199, 11.011], [10.432, 10.447, 5.391], [4.257, 4.004, 6.303], [7.001, 10.462, 13.23], [7.349, 4.662, 12.862], [0.777, 0.123, 11.122], [10.132, 9.93, 11.978], [0.467, 5.274, 8.702], [1.929, 10.091, 13.658], [8.064, 7.966, 12.31], [0.824, 0.355, 14.576], [6.55, 6.152, 6.187], [5.963, 10.049, 22.62], [8.429, 8.63, 21.278], [3.414, 10.172, 22.733], [3.953, 4.36, 17.138], [6.112, 9.151, 15.692], [0.699, 1.364, 20.68], [3.209, 4.734, 15.367], [0.436, 10.2, 22.776], [10.265, 1.626, 22.424], [6.508, 6.622, 14.288], [0.563, 8.45, 20.628], [5.004, 4.439, 14.367], [10.032, 4.963, 22.291], [8.599, 9.015, 17.024], [10.659, 10.128, 18.094], [9.642, 4.027, 17.922], [5.776, 5.381, 20.601], [2.324, 6.64, 18.844], [3.525, 6.83, 22.661], [8.453, 4.778, 21.107], [7.075, 10.514, 17.133], [1.029, 3.289, 22.57], [8.898, 6.655, 22.751], [7.185, 10.234, 21.05], [9.121, 9.034, 14.272], [5.774, 1.234, 16.037], [7.735, 1.97, 17.936], [2.11, 7.287, 16.724], [5.993, 1.573, 20.815], [4.22, 8.79, 18.848], [4.668, 8.512, 22.172], [2.358, 3.285, 21.044], [4.248, 10.503, 16.093], [3.181, 8.539, 20.758], [2.07, 10.235, 21.127], [2.757, 1.232, 16.739], [4.72, 1.326, 22.424], [1.562, 1.244, 18.287], [0.684, 8.298, 15.984], [10.09, 8.305, 22.328], [0.838, 6.715, 22.632], [3.347, 8.834, 17.004], [3.258, 5.077, 20.817], [0.738, 5.089, 20.628], [6.246, 2.016, 23.432], [4.905, 5.212, 18.647], [10.14, 7.526, 11.22], [9.116, 3.235, 23.132], [7.394, 6.604, 21.234], [0.888, 5.025, 18.465], [8.504, 1.145, 21.702], [1.854, 3.202, 19.004], [4.788, 5.213, 22.326], [6.692, 8.621, 13.801], [10.004, 6.486, 13.81], [5.676, 8.726, 20.434], [5.279, 10.206, 18.048], [3.944, 3.29, 22.495], [2.578, 10.232, 19.149], [7.856, 7.126, 19.33], [1.38, 8.552, 13.374], [6.017, 7.042, 22.608], [3.198, 1.421, 20.903], [2.152, 6.739, 21.063], [8.278, 5.648, 17.985], [7.837, 10.06, 19.127], [6.476, 4.568, 23.112], [6.619, 4.579, 18.182], [9.308, 8.641, 18.859], [1.692, 3.783, 14.169], [10.172, 9.966, 16.078], [7.305, 3.083, 22.193], [5.045, 7.065, 18.128], [8.91, 2.547, 16.78], [8.601, 0.885, 15.817], [10.707, 1.909, 16.798], [7.963, 6.438, 16.376], [10.12, 8.025, 13.075], [1.424, 2.018, 15.31], [10.168, 6.7, 18.372], [3.269, 6.633, 15.255], [2.021, 0.37, 12.209], [3.467, 1.825, 12.32], [8.932, 0.364, 13.228], [6.211, 7.199, 16.272], [1.508, 5.264, 16.608], [8.372, 5.707, 14.75], [5.762, 2.673, 14.829], [8.277, 3.624, 15.593]]}, "run_times": ["melt and quench of 2 cells with the learned potential PET-MAD, 64 runs (161 atoms): 2,026 to 5,312 s each on 4 vCPUs (AMD EPYC, Intel Xeon).", "r²SCAN relaxation, 128 runs (161 atoms): 101 to 1,311 s each on 16 vCPUs (AMD EPYC, Intel Xeon).", "HSE06 single point, 4 runs (161 atoms): 416 to 1,036 s each on 16 vCPUs (AMD EPYC, Intel Xeon)."]}